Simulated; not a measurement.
{"formula": "GaSe", "space_group": "P6_3mc", "property": "point defect", "of": {"defect": "interstitial H"}, "method": {"name": "HSE06 supercell at one k-point, with the atoms held where r²SCAN+rVV10 left them after a search in PBEsol, and corrected for its size", "program": "VASP 6.6.1, with our DFT code for the band gap and the permittivities, and pydefect 0.10.1 for the correction", "known_error": "Hydrogen's levels were 0.09 eV from measured ones on average in eight semiconductors."}, "notes": ["Charges from +1 to −1 were calculated, in a supercell of 144 atoms whose images lie 11.3 Å apart. There, at one mean-value k-point, away from Γ, VASP relaxed 14 defect structures with PBEsol, and then, with r²SCAN+rVV10, the best at each charge that the defect held. A relaxation stops, often at its first step in the second functional, once it is predicted to gain under 4 meV more in the first or 8 meV in the second, and that gain is counted. One that runs out of steps may have up to 50 meV left. The size correction (after Kumagai and Oba) uses a static permittivity taken as 6.0 to 10.3 by axis. In our DFT code's perturbation theory with r²SCAN a polar vibration is too near zero in frequency to fix the permittivity, and that vibration is taken as real and very soft.", "Only its likeliest places were calculated, so a lower one may have been missed. Only the nearest neighbours are listed, so longer bonds may be left out.", "The remaining notes are on the crystal's structure and ground state.", "The gap in r²SCAN+rVV10 is typically 20 to 30% too narrow, by our tests."], "structure": {"cell": {"a": 3.755, "c": 32.175}, "sites": [["Ga", "2a", 0, 0, 0], ["Ga", "2a", 0, 0, 0.0756], ["Ga", "2b", "1/3", "2/3", 0.2496], ["Ga", "2b", "1/3", "2/3", 0.3252], ["Se", "2a", 0, 0, 0.2137], ["Se", "2a", 0, 0, 0.3612], ["Se", "2b", "1/3", "2/3", 0.464], ["Se", "2b", "1/3", "2/3", 0.6116]], "relaxed_in": "r²SCAN+rVV10", "starting_structure": "a measured one from the Crystallography Open Database"}, "values": {"host_band_gap_eV": 1.86, "stable_charges": [1, -1], "transition_levels": [{"charges": "+1/-1", "above_valence_band_eV": 0.85, "below_conduction_band_eV": 1.01}]}, "ground_state": {"method": "r²SCAN+rVV10", "program": "our DFT code", "energy_above_hull_meV_per_atom": 0, "magnetic_order": "none"}, "notes_on_the_results": {"notes": ["VASP then ran HSE06 on three of the defect's structures and on the perfect cell, with the atoms held. Those are the states that were stable in r²SCAN or might become so, and the hybrid hasn't tested any other charge. The valence-band top is the perfect cell's highest level, moved by r²SCAN's step from its k-point to the true top, and the gap of 1.9 eV is HSE06's by our DFT code.", "As the Fermi level rises through the gap, the defect's charge goes from +1 to −1. (+1/−1) lies 0.85 eV above the valence-band top and 1.01 eV below the conduction-band bottom. It takes more than one electron at once (negative U), and there the charge 0 lies 0.43 eV higher.", "Counting from the valence-band top, the study from r²SCAN+rVV10's energies, in the same gap, has (+1/−1) at 0.73 eV.", "At a charge of +1, it has 2 Ga at 1.69 Å. At a charge of −1, it has 1 Ga at 1.76 Å."]}, "run_times": {"this_property": ["Our DFT code, r²SCAN single point, 2 runs (16 atoms): 11 s (36 k-points) and 18 s (200 k-points) on 4 vCPUs (AMD EPYC).", "Our DFT code, r²SCAN single point with band energies, 2 runs (16 atoms, 36 k-points): 21 s (bands at 42 k-points) and 29 s (bands at 3 k-points) on 4 vCPUs.", "Our DFT code, HSE06 single point with band energies (16 atoms, 49 k-points, bands at 3 k-points): 3.7 min on 16 vCPUs (Intel Xeon).", "Our DFT code, r²SCAN single point with band energies (16 atoms, 64 k-points, bands at 4 k-points): 18 s on 4 vCPUs (Intel Xeon 6975P-C).", "Our DFT code, r²SCAN DFPT Γ-point phonons, permittivity and Born charges with their ground state (16 atoms, 64 k-points, 288-point k-mesh for the density and further k-points of its own for the field's response): 3.0 min on 16 vCPUs (AMD EPYC).", "pydefect, finite-size charge corrections, 16 runs: 2 to 4 s each on 4 vCPUs (Intel Xeon), summing to 42 s.", "Its runs, timed or not, include those on the perfect crystal, and the semilocal search for the defect's structures."]}}